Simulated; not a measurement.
{"formula": "CrMoF6", "space_group": "R-3", "property": "surface energy and band edges", "of": {"face": "(1 1 -2 0)", "termination": "F, with F at 0.69 Å and F at 0.98 Å beneath it as cut"}, "method": {"name": "r²SCAN+U (U = 1 eV on Cr and 2.7 eV on Mo) on a slab, with HSE06 for the band edges that are marked so", "program": "dft", "known_error": "Magnets with a gap are untested, and on ten faces of other crystals ionisation energies were on average 0.8 eV too low in r²SCAN and 0.4 eV off in HSE06, and up to 1.7 and 1.1 too low. No slab in those tests had a U."}, "notes": ["The slab was started in the crystal's magnetic order, and no other was tried at the face.", "The band edges are the crystal's own, and leave out the face's states in the gap.", "The moments are sizes, for each element's outermost atoms, however deep those lie. Each is within a sphere whose radius is about 0.4 of its atom's shortest bond, so a change in that bond at the face changes the value by that alone.", "The cut isn't flat, but goes round some atoms.", "The cut breaks 9.8 Cr–F (1.91 Å) bonds per nm², for the two new faces together.", "With a U, the d or f electrons at a face may have several states, and no other was sought.", "The slab is bare and stoichiometric. A learned potential (PET-OMat) chose its cut and starting positions, from which r²SCAN+U relaxed it, with its middle held. A reconstruction may have been missed.", "The remaining notes are on the crystal's structure and ground state.", "The gap in r²SCAN+U may be too narrow, but a U on Mo or W can also open a gap in a crystal that is really a metal.", "r²SCAN+U can choose the wrong magnetic order, or give one to a crystal that really has none."], "values": {"surface_energy_J_per_m2": 1.2, "ionisation_energy_eV": 7.37, "electron_affinity_eV": 4.3, "ionisation_energy_hse06_eV": 7.06, "electron_affinity_hse06_eV": 3.87, "gap_at_face_eV": 0.95, "filled_surface_states_above_valence_top_eV": 1.35, "empty_surface_states_below_conduction_bottom_eV": 0.77, "tensile_surface_stress_averaged_over_directions_N_per_m": -0.3, "outer_atoms_move_out_from_slab_middle_A": {"F": -0.14}, "moment_within_spheres_of_topmost_atoms_μB": {"Cr": 3.04, "Mo": 0.99}, "their_moment_within_spheres_in_the_crystal_μB": {"Cr": 2.38, "Mo": 1.75}}, "structure": {"cell": {"a": 5.067, "c": 13.883}, "sites": [["Cr", "3a", 0, 0, 0], ["Mo", "3b", 0, 0, 0.5], ["F", "18f", 0.0156, 0.3725, 0.7467]], "relaxed_in": "r²SCAN+U (U = 1 eV on Cr and 2.7 eV on Mo)", "starting_structure": "a calculated one from the Materials Project", "slab": {"atoms": 56, "thickness_A": 17.7, "surface_cell": {"a": 5.47, "b": 7.46, "gamma": 84.0}}}, "ground_state": {"method": "r²SCAN+U", "program": "dft", "energy_above_hull_meV_per_atom": 0, "magnetic_order": "ferrimagnetic"}, "notes_on_the_results": {"notes": ["The remaining notes are on the crystal's structure and ground state.", "The crystal's relaxation began in space group P-1 with 8 atoms in the primitive cell, and ended within 0.03 Å of the higher symmetry of space group R-3."]}, "run_times": {"this_property": ["The learned potential PET-OMat, first guess at the structure, which DFT may not use (8 atoms): 9 s on 4 vCPUs (AMD EPYC).", "The learned potential PET-OMat, screening and relaxations of candidate slabs, 3 runs (at most 96 atoms): from 77 s (1 face) to 8.2 min (14 faces) on 16 vCPUs (AMD EPYC), summing to 11 min.", "r²SCAN+U relaxation in a fixed cell, 8 runs (spin-polarised, cell with vacuum): from 12 s (24 atoms, 12 k-points, 5 steps) to 1.8 min (32 atoms, 12 k-points, 6 steps) on 16 vCPUs, summing to 7.0 min.", "r²SCAN+U single point, 14 runs (spin-polarised): from 6 s (24 atoms, 9 k-points, cell with vacuum) to 1.7 min (40 atoms, 24 k-points, cell with vacuum) on 16 vCPUs, summing to 8.9 min.", "r²SCAN+U single point, 2 runs (8 atoms, spin-polarised): 15 s (108 k-points) and 16 s (112 k-points) on 4 vCPUs (Intel Xeon).", "r²SCAN+U single point with band energies, 4 runs (spin-polarised, cell with vacuum): from 41 s (40 atoms, 16 k-points, bands at 38 k-points) to 3.3 min (56 atoms, 24 k-points, bands at 29 k-points) on 16 vCPUs, summing to 7.1 min.", "r²SCAN+U single point with band energies, 2 runs (8 atoms, bands at 1 k-point, spin-polarised): 9 s (4×4×4 k-mesh) and 12 s (60 k-points) on 4 vCPUs (Intel Xeon).", "HSE06 single point with band energies (8 atoms, 60 k-points, bands at 4 k-points, spin-polarised): 16 s on 16 vCPUs (AMD EPYC).", "PBEsol+U single point (8 atoms, 3×3×3 k-mesh, spin-polarised): 7 s on 4 vCPUs (AMD EPYC).", "HSE06 single point (8 atoms, 60 k-points, spin-polarised): 67 s on 16 vCPUs (AMD EPYC).", "HSE06 single point, 4 runs (spin-polarised, cell with vacuum): from 63 s (24 atoms, 9 k-points) to 3.0 min (40 atoms, 9 k-points) on 16 vCPUs, summing to 7.1 min.", "Together these used 11 vCPU-hours.", "These runs were for 4 cuts of its faces together."]}}